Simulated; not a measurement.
{"formula": "CoRuF5", "space_group": "C2/c", "property": "phonon spectrum", "method": {"name": "harmonic phonons by finite displacements in r²SCAN+U", "program": "Our DFT code for the forces and phonopy 4.13 for the interpolation, with our own scripts for the force constants and sums", "known_error": "In our tests of r²SCAN, 11 of 136 crystals with a measured structure had an imaginary mode, and in 7 crystals whose lowest mode was at 20i to 73i cm⁻¹, VASP's lay within 9 cm⁻¹ of it."}, "notes": ["The force constants are from frozen waves at 8 distinct wavevectors, on a superlattice that is at least 10 Å across.", "Its magnetic state has less symmetry than its space group, as has any distortion that comes with it, which can split modes, and where it makes two kinds of one named point, the softer is listed.", "The LO–TO splitting is from Born charges and ε∞ found by perturbation theory in our DFT code with PBEsol+U, on the crystal as relaxed in PBEsol+U, with a U of 3.32 eV on Co and 3.5 eV on Ru, so the longitudinal modes and the highest frequency are less sure than the rest.", "The optical frequencies at Γ are without the shift of the longitudinal modes.", "The zone's boundary is listed only where a wave doubles the cell.", "The dispersion's lines are in the reciprocal axes of the conventional cell, and run from Γ up to the wave that doubles the primitive cell. A point with * is interpolated, which is least sure for the lowest branches, and can make a real mode imaginary. At ζ = 0 the longitudinal modes have their shift for that direction. The moments make some equivalent directions unlike. Each line is only one of those, and its indices don't say which.", "A negative frequency is an imaginary one.", "Wavevectors q are in the reciprocal axes of the conventional cell.", "The remaining notes are on the crystal's structure and ground state.", "r²SCAN+U can choose the wrong magnetic order, or give one to a crystal that really has none."], "caution": "Some of these results are doubtful; see the notes after them.", "values": {"has_imaginary_modes": true, "most_imaginary_frequency_cm-1": -40, "most_imaginary_at": "q = (1/2, 1/2, 0)", "highest_frequency_cm-1": 674, "optical_frequencies_at_gamma_cm-1": [-22, 50, 55, 90, 103, 109, 136, 138, 168, 173, 175, 177, 187, 209, 212, 216, 219, 233, 235, 239, 247, 256, 268, 269, 309, 315, 321, 368, 444, 486, 502, 519, 528, 550, 557, 566, 589, 614, 615], "highest_longitudinal_frequency_at_gamma_cm-1": 674, "frequencies_at_zone_boundary_cm-1": {"q = (1/2, 1/2, 0)": [-40, -31, 75, 83, 97, 98, 106, 119, 140, 145, 146, 153, 162, 164, 181, 188, 196, 200, 202, 211, 216, 223, 234, 263, 269, 276, 285, 300, 326, 333, 372, 449, 501, 511, 527, 528, 551, 556, 568, 601, 628, 637], "q = (0, 0, 1/2)": [30, 31, 67, 68, 79, 79, 107, 108, 112, 112, 139, 140, 172, 172, 191, 192, 207, 208, 217, 218, 232, 233, 237, 238, 257, 258, 295, 296, 313, 313, 413, 413, 493, 493, 522, 522, 565, 565, 601, 601, 616, 616], "q = (1, 0, 0)": [37, 63, 67, 76, 84, 86, 97, 125, 127, 132, 138, 160, 169, 179, 183, 184, 190, 191, 199, 212, 215, 228, 238, 251, 259, 266, 278, 307, 309, 356, 378, 442, 488, 510, 533, 550, 562, 565, 566, 585, 610, 620], "q = (1, 0, 1/2)": [47, 48, 72, 72, 99, 99, 132, 132, 144, 144, 156, 156, 166, 166, 187, 187, 188, 188, 192, 195, 217, 217, 224, 224, 259, 259, 303, 303, 325, 326, 410, 410, 497, 498, 539, 539, 565, 565, 584, 584, 618, 618], "q = (1/2, 1/2, 1/2)": [54, 72, 78, 82, 88, 104, 105, 108, 109, 138, 147, 157, 167, 175, 185, 190, 196, 200, 207, 214, 225, 227, 237, 248, 249, 264, 293, 300, 313, 316, 411, 411, 501, 513, 523, 526, 565, 566, 584, 606, 610, 625]}, "dispersion_cm-1": {"(ζ, 0, 0)": {"ζ = 0": [-22, 0, 0, 0, 50, 55, 90, 103, 109, 137, 138, 168, 173, 175, 177, 187, 209, 212, 216, 219, 233, 236, 247, 251, 256, 268, 269, 310, 315, 325, 368, 444, 488, 502, 519, 528, 550, 566, 589, 614, 615, 674], "ζ = 1/6*": [-24, 9, 24, 46, 52, 63, 89, 102, 110, 134, 138, 162, 170, 176, 177, 186, 204, 204, 219, 226, 232, 236, 237, 253, 262, 270, 284, 305, 316, 319, 369, 445, 488, 504, 519, 528, 550, 566, 585, 613, 616, 672], "ζ = 1/2*": [16, 29, 47, 53, 82, 90, 98, 106, 111, 138, 144, 155, 168, 177, 180, 183, 193, 195, 216, 222, 223, 235, 238, 247, 262, 276, 279, 307, 318, 329, 373, 448, 489, 513, 522, 531, 550, 563, 570, 608, 610, 656], "ζ = 1": [37, 63, 67, 76, 84, 86, 97, 125, 127, 132, 138, 160, 169, 179, 183, 184, 190, 191, 199, 212, 215, 228, 238, 251, 259, 266, 278, 307, 309, 356, 378, 442, 488, 510, 533, 550, 562, 565, 566, 585, 610, 620]}, "(0, ζ, 0)": {"ζ = 0": [-22, 0, 0, 0, 51, 55, 90, 103, 109, 136, 138, 168, 173, 175, 177, 196, 209, 216, 219, 233, 235, 237, 239, 254, 256, 269, 269, 310, 316, 321, 368, 444, 486, 519, 528, 550, 557, 560, 566, 614, 615, 624], "ζ = 5/12*": [-34, 42, 64, 69, 93, 94, 102, 114, 118, 134, 142, 161, 170, 179, 181, 183, 198, 208, 211, 219, 226, 233, 241, 249, 252, 265, 272, 306, 331, 336, 370, 449, 500, 511, 526, 551, 554, 563, 566, 608, 608, 627], "ζ = 1/2*": [-34, 50, 70, 75, 91, 101, 105, 115, 128, 133, 148, 162, 167, 173, 174, 184, 198, 205, 208, 216, 226, 232, 238, 248, 251, 265, 276, 305, 332, 341, 371, 450, 503, 507, 526, 551, 556, 564, 566, 604, 607, 627], "ζ = 1": [37, 63, 67, 76, 84, 86, 97, 125, 127, 132, 138, 160, 169, 179, 183, 184, 190, 191, 199, 212, 215, 228, 238, 251, 259, 266, 278, 307, 309, 356, 378, 442, 488, 510, 533, 550, 562, 565, 566, 585, 610, 620]}, "(0, 0, ζ)": {"ζ = 0": [-22, 0, 0, 0, 55, 74, 90, 103, 109, 137, 147, 170, 174, 175, 177, 187, 209, 212, 216, 219, 233, 237, 240, 247, 256, 268, 269, 315, 316, 332, 368, 444, 489, 503, 519, 528, 554, 566, 589, 614, 615, 623], "ζ = 1/4*": [-16, 39, 42, 63, 65, 67, 97, 100, 105, 129, 147, 156, 168, 178, 181, 195, 205, 210, 216, 222, 226, 237, 241, 249, 251, 264, 277, 311, 312, 322, 385, 435, 490, 499, 520, 526, 558, 567, 592, 612, 615, 619], "ζ = 1/2": [30, 31, 67, 68, 79, 79, 107, 108, 112, 112, 139, 140, 172, 172, 191, 192, 207, 208, 217, 218, 232, 233, 237, 238, 257, 258, 295, 296, 313, 313, 413, 413, 493, 493, 522, 522, 565, 565, 601, 601, 616, 616]}}, "density_of_states": {"bin_width_cm-1": 40, "percent_of_modes": [1, 7, 10, 9, 13, 13, 8, 6, 3, 2, 2, 1, 5, 6, 6, 6, 0], "percent_imaginary": 0.5}, "mean_frequency_cm-1": null, "zero_point_energy_meV_per_atom": null, "vibrational_entropy_J_per_K_mol_atoms": null, "isochoric_heat_capacity_J_per_K_mol_atoms": null}, "structure": {"cell": {"a": 8.572, "b": 6.304, "c": 7.428, "beta": 114.78}, "sites": [["Co", "4e", 0, 0.4719, 0.25], ["Ru", "4a", 0, 0, 0], ["F", "4e", 0, 0.1315, 0.25], ["F", "8f", 0.0295, 0.3055, 0.961], ["F", "8f", 0.2513, 0.4557, 0.3577]], "relaxed_in": "r²SCAN+U (U = 2.3 eV on Co)", "starting_structure": "a calculated one from the Alexandria database"}, "ground_state": {"method": "r²SCAN+U", "program": "our DFT code", "energy_above_hull_meV_per_atom": 75, "magnetic_order": "antiferromagnetic", "kind_of_order_is_decided_in_this_method": false}, "notes_on_the_results": {"notes": ["There are imaginary modes at 3 of the 8 wavevectors that were calculated. The lowest calculated mode is 40i cm⁻¹ at q = (1/2, 1/2, 0). It has 98% of its kinetic energy on F. F moves furthest. So the crystal would distort at 0 K, unless zero-point motion prevents it. Heat can make such a structure stable, which harmonic phonons can't show.", "The sums over the modes don't count as values, since they need every mode to be real. With every imaginary mode, which is 0.5% of all, taken as a real one of the same size, the sums over the zone give a mean frequency of 282 cm⁻¹, a zero-point energy of 52.4 meV per atom, and at 298 K an entropy of 25.6 and a heat capacity of 20.8 J/(K·mol of atoms). The lowest gap in the spectrum runs from 356 to 368 cm⁻¹.", "The forces are those of its calculated antiferromagnetic order at 0 K.", "The remaining notes are on the crystal's structure and ground state.", "The magnetic order is undecided, since the lowest states are too close to rank with confidence.", "The gap depends on the order: in r²SCAN+U and on the same k-points, another state, with a net moment of 4.0 μB per formula unit, has a gap that is 0.14 eV narrower.", "The crystal has moments on Ru, which has no U, and in our tests on such compounds the gap in r²SCAN+U was typically a third of HSE06's.", "The ground state leaves out spin–orbit coupling, which is strong on Ru, and can change or remove the moments, and with them the order and any gap."]}, "run_times": {"this_property": ["Our DFT code, r²SCAN+U single point, 207 runs (spin-polarised): from 69 s (28 atoms, 192 k-points) to 5.0 min (56 atoms, 96 k-points) on 16 vCPUs, summing to 9.7 h.", "Our DFT code, PBEsol+U single point, 3 runs (28 atoms, spin-polarised): from 11 s (30 k-points) to 41 s (120 k-points) on 16 vCPUs (AMD EPYC), summing to 64 s.", "Our DFT code, PBEsol+U search for the lowest filling of the orbitals (28 atoms, 8 k-points, spin-polarised, light settings): 5.5 min on 4 vCPUs (AMD EPYC).", "Our DFT code, PBEsol+U relaxation (28 atoms, 30 k-points, spin-polarised, 9 steps): 26 s on 16 vCPUs (AMD EPYC).", "Our DFT code, PBEsol+U single point with band energies, 2 runs (28 atoms, 120 k-points, spin-polarised): 32 s (bands at 52 k-points) and 42 s (bands at 111 k-points) on 16 vCPUs (AMD EPYC).", "Our DFT code, PBEsol+U DFPT permittivity and Born charges with their ground state (28 atoms, 60 k-points, 240-point k-mesh for the field's response in a reduced basis, spin-polarised): 8.4 min on 32 vCPUs (AMD EPYC).", "phonopy, phonon spectrum and thermal properties from given force constants (14 atoms): 9 s on 4 vCPUs (AMD EPYC).", "phonopy, phonon density of states from given force constants (14 atoms): 4 s on 4 vCPUs (AMD EPYC).", "phonopy, phonon dispersion from given force constants (14 atoms): 1 s on 4 vCPUs (AMD EPYC).", "Together these used 161 vCPU-hours."]}}